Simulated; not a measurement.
{"material": "Pd(001) on LaOCl(001) (matlockite structure)", "family": "metal films on oxides and halides", "design": {"metal": "Pd(001)", "substrate": "LaOCl(001)"}, "interface": "Pd(001) on LaOCl(001) (matlockite structure)", "metal_structure": "fcc", "model": "A clean film on a clean face, at 0 K. It is strained to a common cell with at least six of its atoms to a layer, and never to a smaller one or a multiple of that, even where the two lattices match, so it usually meets the face at many different sites. The work of adhesion is the work to part them, or twice the metal's surface energy if that is less. The contact angle follows from it by the Young–Dupré equation.", "method": "r²SCAN+rVV10 with PAW at 450 eV, in the DFT code. The learned potential PET-MAD searched for the face's reconstruction and the film's placing, and DFT relaxed the lowest that it found, with the ceramic's lower half held and the film's outer layers rigid. There is no dipole correction. Each material's crystal and surface energy, and an insulator's band edges, were calculated once beforehand, and aren't among this design's timed runs.", "check_against_measurements": {"summary": "The work of adhesion was compared with published wetting, mostly read at second hand (Harding 1970, Ogino 1973, Li 1992, Gladkikh 2015, and others). Nearly all is of liquid drops, whose works were divided by 0.78, the median ratio of the liquids' measured tensions to the calculated surface energies. On 46 pairs, changes were 0.73 J/m² off, against 0.84 for predicting none, but changes of substrate alone were no better than predicting none, and Fe, Co and Ni on silica came out about 1 J/m² too low. So the least change is supported only for a change of metal. A single contact angle, fitted to all pairs, does better, at 0.60. Pairs that reacted in the laboratory were left out, though some are allowed here, such as Ti on MgO. The angle was not scored, and the height and the barrier are unchecked. Three pairs that were found later, on Y₂O₃ and BaTiO₃, were missed by 0.4 to 0.6 J/m², and leave those figures nearly as they are. Only 16 of the listed crystals were compared, so the rest are unchecked, as are films of Sb, Bi and compounds.", "properties": {"work of adhesion": {"bar": "missed, with an error in a change of 0.73 J/m² where at most 0.45 was allowed, and 73% of signs right where 80% were needed", "least_change_taken_as_resolved": "0.8 J/m²"}}, "failed": {"a work of adhesion's change between two substrates": "an error in a change of 0.68 J/m², against a bar of 0.45 and 0.60 for predicting no change"}}, "work_of_adhesion_J_per_m2": 0.76, "work_to_part_J_per_m2": 0.76, "work_to_part_before_sides_relax_J_per_m2": 0.81, "work_to_part_by_PET_MAD_J_per_m2": 0.37, "given_back_as_sides_relax_J_per_m2": {"film": 0.01, "ceramic": 0.03}, "contact_angle_degrees": 129, "metal_surface_energy_J_per_m2": 2.1, "ceramic_surface_energy_mean_of_both_faces_J_per_m2": 0.38, "first_layer_above_highest_ceramic_atom_angstrom": 2.29, "first_layer_to_nearest_ceramic_atom": {"Pd–Cl": {"least_angstrom": 2.44, "mean_angstrom": 2.89, "film_atoms": 9, "film_atoms_near_the_least": 4, "near_means_within_angstrom": 0.35}, "Pd–La": {"least_angstrom": 3.58, "mean_angstrom": 3.91, "film_atoms": 9, "film_atoms_near_the_least": 5, "near_means_within_angstrom": 0.35}, "Pd–O": {"least_angstrom": 4.85, "mean_angstrom": 4.95, "film_atoms": 9, "film_atoms_near_the_least": 9, "near_means_within_angstrom": 0.35}}, "in_the_top_angstrom_of_a_cell_of_the_bare_face": "1 Cl", "area_angstrom2": 67.3, "film_principal_strains": [-0.0063, -0.0063], "angle_as_laid_between_film_shortest_in_plane_bond_and_face_shortest_repeat_degrees": 0.0, "k_mesh": [3, 3, 1], "electron_barrier_with_HSE06_edges_eV": 2.19, "ceramic_HSE06_gap_on_its_mesh_eV": 5.64, "barrier_range_over_the_middle_atoms_eV": 0.12, "barrier_definition": "The bulk's HSE06 conduction edge, lined up on the electrostatic potential at the slab's middle atoms, less the slab's r²SCAN+rVV10 Fermi level. The range is the span of those atoms' line-ups. That span is between single sites of a thin, relaxed slab, and isn't the mean's error. In 173 test designs the innermost atoms alone moved the mean by at most about 0.25 eV.", "bulk_HSE06_and_r2SCAN_edges_seconds_on_16_CPUs": 13, "crystals": ["LaOCl is indexed in P4/nmm, with a = 4.102 Å, c = 6.897 Å, as DFT relaxed it. It started from the Crystallography Open Database's entry 2101549, which PET-MAD relaxed first."], "structure_relaxed_by_PET_MAD": {"cell_angstrom": [[8.203, 0.0, 0.0], [0.0, 8.203, 0.0], [0.0, 0.0, 31.318]], "elements": ["Cl", "Cl", "Cl", "Cl", "La", "La", "La", "La", "O", "O", "O", "O", "O", "O", "O", "O", "La", "La", "La", "La", "Cl", "Cl", "Cl", "Cl", "Cl", "Cl", "Cl", "Cl", "La", "La", "La", "La", "O", "O", "O", "O", "O", "O", "O", "O", "La", "La", "La", "La", "Cl", "Cl", "Cl", "Cl", "Pd", "Pd", "Pd", "Pd", "Pd", "Pd", "Pd", "Pd", "Pd", "Pd", "Pd", "Pd", "Pd", "Pd", "Pd", "Pd", "Pd", "Pd", "Pd", "Pd", "Pd", "Pd", "Pd", "Pd", "Pd", "Pd", "Pd", "Pd", "Pd", "Pd", "Pd", "Pd", "Pd", "Pd", "Pd", "Pd"], "positions_angstrom": [[2.05, 8.202, 5.5], [2.05, 4.1, 5.5], [6.151, 8.202, 5.5], [6.151, 4.1, 5.5], [8.202, 2.05, 6.896], [8.202, 6.151, 6.896], [4.1, 2.05, 6.896], [4.1, 6.151, 6.896], [8.201, 8.202, 8.108], [8.201, 4.1, 8.108], [4.1, 8.202, 8.108], [4.1, 4.1, 8.108], [2.049, 2.05, 8.108], [2.049, 6.151, 8.108], [6.15, 2.05, 8.108], [6.15, 6.151, 8.108], [2.049, 8.202, 9.319], [2.049, 4.1, 9.319], [6.151, 8.202, 9.319], [6.151, 4.1, 9.319], [0.0, 2.051, 10.651], [0.0, 6.152, 10.651], [4.102, 2.051, 10.651], [4.102, 6.152, 10.651], [2.042, 0.003, 12.503], [2.043, 4.104, 12.5], [6.144, 0.003, 12.502], [6.144, 4.105, 12.498], [8.194, 2.052, 13.857], [8.195, 6.158, 13.858], [4.085, 2.051, 13.86], [4.084, 6.159, 13.859], [8.197, 8.208, 15.094], [8.195, 4.105, 15.059], [4.087, 8.208, 15.09], [4.088, 4.106, 15.06], [2.038, 2.05, 15.092], [2.038, 6.16, 15.089], [6.143, 2.051, 15.059], [6.143, 6.16, 15.058], [2.036, 8.209, 16.321], [2.036, 4.104, 16.29], [6.141, 8.208, 16.291], [6.139, 4.107, 16.277], [8.157, 2.091, 17.577], [8.168, 6.126, 17.564], [4.112, 2.076, 17.559], [4.103, 6.14, 17.549], [10.139, 5.532, 19.93], [10.139, 2.805, 19.926], [10.127, 8.267, 19.901], [7.4, 5.532, 19.849], [7.402, 2.792, 19.853], [7.384, 8.26, 19.924], [12.867, 5.531, 19.864], [12.865, 2.796, 19.856], [12.86, 8.262, 19.934], [11.492, 6.899, 21.905], [11.504, 4.162, 21.896], [11.493, 1.429, 21.903], [8.758, 6.898, 21.9], [8.755, 4.163, 21.896], [8.759, 1.429, 21.9], [6.027, 6.888, 21.896], [6.032, 4.16, 21.821], [6.026, 1.434, 21.897], [10.125, 5.531, 23.872], [10.125, 2.796, 23.872], [10.125, 8.265, 23.872], [7.391, 5.531, 23.872], [7.391, 2.796, 23.872], [7.391, 8.265, 23.872], [12.859, 5.531, 23.872], [12.859, 2.796, 23.872], [12.859, 8.265, 23.872], [11.492, 6.898, 25.818], [11.492, 4.164, 25.818], [11.492, 1.429, 25.818], [8.758, 6.898, 25.818], [8.758, 4.164, 25.818], [8.758, 1.429, 25.818], [6.024, 6.898, 25.818], [6.024, 4.164, 25.818], [6.024, 1.429, 25.818]]}, "structure_relaxed_by_DFT": {"cell_angstrom": [[8.203, 0.0, 0.0], [0.0, 8.203, 0.0], [0.0, 0.0, 31.318]], "elements": ["Cl", "Cl", "Cl", "Cl", "La", "La", "La", "La", "O", "O", "O", "O", "O", "O", "O", "O", "La", "La", "La", "La", "Cl", "Cl", "Cl", "Cl", "Cl", "Cl", "Cl", "Cl", "La", "La", "La", "La", "O", "O", "O", "O", "O", "O", "O", "O", "La", "La", "La", "La", "Cl", "Cl", "Cl", "Cl", "Pd", "Pd", "Pd", "Pd", "Pd", "Pd", "Pd", "Pd", "Pd", "Pd", "Pd", "Pd", "Pd", "Pd", "Pd", "Pd", "Pd", "Pd", "Pd", "Pd", "Pd", "Pd", "Pd", "Pd", "Pd", "Pd", "Pd", "Pd", "Pd", "Pd", "Pd", "Pd", "Pd", "Pd", "Pd", "Pd"], "positions_angstrom": [[2.05, 8.202, 5.5], [2.05, 4.1, 5.5], [6.151, 8.202, 5.5], [6.151, 4.1, 5.5], [8.202, 2.05, 6.896], [8.202, 6.151, 6.896], [4.1, 2.05, 6.896], [4.1, 6.151, 6.896], [8.201, 8.202, 8.108], [8.201, 4.1, 8.108], [4.1, 8.202, 8.108], [4.1, 4.1, 8.108], [2.049, 2.05, 8.108], [2.049, 6.151, 8.108], [6.15, 2.05, 8.108], [6.15, 6.151, 8.108], [2.049, 8.202, 9.319], [2.049, 4.1, 9.319], [6.151, 8.202, 9.319], [6.151, 4.1, 9.319], [0.0, 2.051, 10.651], [0.0, 6.152, 10.651], [4.102, 2.051, 10.651], [4.102, 6.152, 10.651], [2.045, 0.003, 12.51], [2.046, 4.104, 12.507], [6.148, 0.003, 12.507], [6.147, 4.104, 12.504], [8.197, 2.054, 13.843], [8.197, 6.159, 13.844], [4.091, 2.054, 13.844], [4.091, 6.16, 13.845], [8.197, 8.209, 15.082], [8.197, 4.107, 15.054], [4.09, 8.209, 15.077], [4.09, 4.106, 15.055], [2.04, 2.053, 15.08], [2.04, 6.161, 15.078], [6.145, 2.053, 15.055], [6.145, 6.161, 15.056], [2.041, 8.209, 16.307], [2.041, 4.107, 16.287], [6.145, 8.209, 16.288], [6.144, 4.107, 16.276], [8.168, 2.088, 17.571], [8.178, 6.128, 17.562], [4.113, 2.066, 17.55], [4.104, 6.149, 17.538], [10.128, 5.521, 19.894], [10.128, 2.793, 19.893], [10.135, 8.256, 19.883], [7.383, 5.534, 19.821], [7.386, 2.792, 19.82], [7.392, 8.261, 19.893], [12.853, 5.528, 19.832], [12.852, 2.798, 19.828], [12.868, 8.26, 19.896], [11.498, 6.891, 21.846], [11.505, 4.159, 21.838], [11.498, 1.428, 21.844], [8.758, 6.89, 21.843], [8.747, 4.159, 21.836], [8.758, 1.428, 21.841], [6.028, 6.882, 21.838], [6.028, 4.159, 21.782], [6.028, 1.438, 21.838], [10.129, 5.527, 23.794], [10.129, 2.793, 23.794], [10.129, 8.262, 23.794], [7.395, 5.527, 23.794], [7.395, 2.793, 23.794], [7.395, 8.262, 23.794], [12.864, 5.527, 23.794], [12.864, 2.793, 23.794], [12.864, 8.262, 23.794], [11.496, 6.895, 25.74], [11.496, 4.16, 25.74], [11.496, 1.426, 25.74], [8.762, 6.895, 25.74], [8.762, 4.16, 25.74], [8.762, 1.426, 25.74], [6.028, 6.895, 25.74], [6.028, 4.16, 25.74], [6.028, 1.426, 25.74]]}, "run_times": ["search of a film's placings with PET-MAD (84 atoms): 59 s on 16 vCPUs (AMD EPYC).", "r²SCAN+rVV10 relaxation of a slab, 5 runs (36 to 84 atoms): 33 to 258 s each on 16 vCPUs (AMD EPYC, Intel Xeon).", "r²SCAN+rVV10 levels of a slab (84 atoms): 191 s on 16 vCPUs (Intel Xeon)."]}